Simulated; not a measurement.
{"formula": "SrCuAu4Ga2", "space_group": "R-3m", "property": "relaxed structure and formation energy", "method": {"name": "r²SCAN", "program": "dft", "known_error": "On alloys and other crystals with few anions or none in our tests, it missed measured formation enthalpies by 0.05 eV per atom and volumes by 1.5% on average. Its competing phases and elements may have used any of our builds. Put on one zero, their energies agreed within 0.13 meV per atom in nine of ten, but about one magnetic run in fifty ended in another state."}, "notes": ["A learned potential took the relaxation's first steps, and DFT finished it. No distortion of lower symmetry was looked for, except any that an order of spins or orbitals brings, so the crystal may be unstable against one.", "The values with spin–orbit coupling rest on a further run, with no atom moved. All the others leave it out.", "The hull is built from a list of measured and predicted phases of these elements, in the same method. Most of those were relaxed by a learned potential and then loosely by DFT, which in a few left the potential's cell as it was.", "In our tests the cohesive energies of 22 transition metals missed by 0.4 eV per atom on average, and a compound carries its elements' errors in proportion.", "The states at the Fermi level are averaged over about 0.1 eV.", "A label such as Au1 counts that element's sites, in the structure's order.", "The formation energy is relative to fcc Sr (ferromagnetic in r²SCAN, unlike the real metal; the moments lower that metal by about 8 meV per Sr atom), fcc Cu, fcc Au and α-Ga.", "Our list of phases has no other structure of this formula, so none was compared."], "values": {"formation_energy_eV_per_atom": -0.357, "energy_above_hull_meV_per_atom": 94, "cohesive_energy_eV_per_atom": 3.49, "band_gap_eV": 0.0, "states_at_fermi_level_per_eV_per_atom": 0.34, "unenhanced_sommerfeld_coefficient_mJ_per_K2_per_mol_of_atoms": 0.8, "density_g_per_cm3": 11.44, "volume_Å3_per_atom": 19.57, "magnetic_order": "none", "formation_energy_with_spin_orbit_eV_per_atom": -0.363, "band_gap_with_spin_orbit_eV": 0.0, "states_at_fermi_level_with_spin_orbit_per_eV_per_atom": 0.35, "dimensions_of_bonding": 3, "is_polar": false, "nearest_neighbours_Å": {"Au–Ga": 2.6, "Cu–Au": 2.62, "Sr–Au": 3.26}, "neighbours": {"Sr": "6 Au at 3.26 Å and 6 Ga at 3.62 Å", "Cu": "8 Au (2 at 2.62 and 6 at 2.66 Å) [cube]", "Au1": "3 Cu at 2.66 Å, 4 Ga at 2.86 Å and 6 Au (3 at 2.97 and 3 at 3.14 Å)", "Au2": "3 Ga at 2.60 Å, 1 Cu at 2.62 Å, 3 Au at 3.14 Å and 3 Sr at 3.26 Å", "Ga": "7 Au (3 at 2.60 and 4 at 2.86 Å), 3 Cu at 3.29 Å and 3 Sr at 3.62 Å"}, "lowest_mixture_of_other_formulas": [{"formula": "Sr2Au6Ga3", "space_group": "R-3c", "share_of_atoms": 0.688, "formation_energy_eV_per_atom": -0.605, "structure_is_from": "the Materials Project"}, {"formula": "Cu3Au", "space_group": "Pm-3m", "share_of_atoms": 0.125, "formation_energy_eV_per_atom": -0.041, "structure_is_from": "the Materials Project"}, {"formula": "AuGa", "space_group": "Pnma", "share_of_atoms": 0.125, "formation_energy_eV_per_atom": -0.219, "structure_is_from": "the Materials Project"}, {"formula": "CuAu", "space_group": "P4/mmm", "share_of_atoms": 0.062, "formation_energy_eV_per_atom": -0.055, "structure_is_from": "the Materials Project"}], "energy_above_that_mixture_meV_per_atom": 94}, "structure": {"cell": {"a": 4.405, "c": 27.949}, "sites": [["Sr", "3a", 0, 0, 0], ["Cu", "3b", 0, 0, 0.5], ["Au", "6c", 0, 0, 0.1391], ["Au", "6c", 0, 0, 0.4064], ["Ga", "6c", 0, 0, 0.2413]], "relaxed_in": "r²SCAN", "before_relaxation": {"source": "a calculated one from the Alexandria database", "space_group": "R-3m", "cell": {"a": 4.475, "c": 28.046}, "sites": [["Sr", "3a", 0, 0, 0], ["Cu", "3b", 0, 0, 0.5], ["Au", "6c", 0, 0, 0.1376], ["Au", "6c", 0, 0, 0.4048], ["Ga", "6c", 0, 0, 0.241]]}}, "notes_on_the_results": {"notes": ["No lower state came from starting with parallel spins."]}, "run_times": {"relaxation_and_ground_state": ["The learned potential PET-MAD, first guess at the structure, which DFT may not use (8 atoms): 13 s on 4 vCPUs (AMD EPYC).", "r²SCAN single point, 5 runs (8 atoms): from 8 s (50 k-points, spin-polarised) to 17 s (722 k-points) on 4 vCPUs (AMD EPYC), summing to 60 s.", "r²SCAN relaxation (8 atoms, 338 k-points, 5 steps): 11 s on 16 vCPUs (AMD EPYC).", "r²SCAN single point with band energies (8 atoms, 392 k-points, bands at 156 k-points): 9 s on 16 vCPUs (Intel Xeon).", "r²SCAN single point with density of states (8 atoms, 196 k-points, 1,568-point k-mesh for the density of states): 10 s on 16 vCPUs (AMD EPYC).", "r²SCAN+SOC single point with density of states (8 atoms, 196 k-points, 1,568-point k-mesh for the density of states): 35 s on 16 vCPUs (AMD EPYC).", "Together these used 22 vCPU-minutes."]}}